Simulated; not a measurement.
{"formula": "BaSr3Ge2", "space_group": "Pmc2_1", "property": "quasiparticle band gap", "method": {"name": "G₀W₀ from r²SCAN, without phonons or spin–orbit coupling, but for the values that name the coupling", "program": "dft", "known_error": "In our tests on 44 semiconductors without heavy atoms, none an oxide, G₀W₀ from r²SCAN missed the measured band gap by 0.15 eV on average, and was more often too wide."}, "notes": ["For the gap with spin–orbit coupling, each band edge is moved as the coupling moves it in r²SCAN.", "The DFT code gives the quasiparticle levels, and our own scripts extrapolate them in plane waves and k-points and interpolate them onto a denser mesh of k-points."], "values": {"band_gap_eV": 0.64, "gap_type": "direct", "valence_top_at": "Γ", "conduction_bottom_at": "Γ", "least_direct_gap_eV": 0.64, "numerical_error_eV": 0.06, "quasiparticle_weight_at_valence_top": 0.71, "quasiparticle_weight_at_conduction_bottom": 0.72, "gap_between_the_same_states_in_r²SCAN_eV": 0.37, "gap_between_the_same_states_with_bare_exchange_eV": 4.6, "band_gap_with_spin_orbit_eV": 0.64, "least_direct_gap_with_spin_orbit_eV": 0.64}, "structure": {"cell": {"a": 5.222, "b": 9.624, "c": 8.385}, "sites": [["Ba", "2a", 0, 0.076, 0], ["Sr", "2a", 0, 0.3323, 0.3714], ["Sr", "2b", 0.5, 0.1735, 0.6665], ["Sr", "2b", 0.5, 0.4254, 0.0426], ["Ge", "2a", 0, 0.3538, 0.7575], ["Ge", "2b", 0.5, 0.1523, 0.2777]], "relaxed_in": "r²SCAN", "starting_structure": "a calculated one from the Alexandria database"}, "ground_state": {"method": "r²SCAN", "program": "dft", "energy_above_hull_meV_per_atom": 4, "band_gap_eV": 0.37, "magnetic_order": "none"}, "notes_on_the_results": {"notes": ["On 32 k-points, with the screening and the empty bands cut off at 100 eV, G₀W₀'s gap is an unconverged 0.50 eV. Extrapolating the mesh, from 16 and 32 points, changes that by +0.04 eV. Extrapolating the basis, by runs with harder PAW files and cutoffs of up to 260 eV on a coarser mesh, and by a remainder that is fitted to higher cutoffs in small cells, changes it by +0.10 eV. The numerical error is about ±0.06 eV, mostly from the basis.", "Spin–orbit coupling changes r²SCAN's gap by under 0.02 eV."]}, "run_times": {"this_property": ["G₀W₀@r²SCAN quasiparticle energies with their ground state, 3 runs (12 atoms): from 77 s (16 k-points, 1,025 bands, 100 eV screening cutoff) to 4.2 min (2 k-points, 4,079 bands, 260 eV screening cutoff) on 16 vCPUs (Intel Xeon), summing to 9.7 min.", "G₀W₀@r²SCAN quasiparticle energies with their ground state, 3 runs (12 atoms, 2 k-points): from 35 s (1,025 bands, 100 eV screening cutoff) to 4.0 min (2,096 bands, 165 eV screening cutoff) on 4 vCPUs (Intel Xeon), summing to 5.9 min.", "r²SCAN single point with band energies (12 atoms, 60 k-points, bands at 7 k-points): 21 s on 4 vCPUs (Intel Xeon).", "r²SCAN+SOC single point with band energies (12 atoms, 54 k-points, with a search for the band edges over many further k-points): 40 s on 16 vCPUs (Intel Xeon).", "Together these used 3.2 vCPU-hours."]}}